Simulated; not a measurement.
{"step": "SiCl2F* → SiClF* + Cl*", "face": "Mo₅Si₃(110)", "about": "Part of a network of reactions for the thermal atomic layer deposition of Mo5Si3 on itself. The slab was cut from the crystal at rev-vdW-DF2's lattice (a = 9.661, c = 4.905 Å), and is 6.8 Å thick, with its lowest 39% of atoms held and Si outermost. In rev-vdW-DF2 it had the lowest surface energy of 18 endings of 3 low-index faces that aren't polar, each in its smallest cell, at chemical potentials midway between those of the film's equilibria with its two neighbouring solids. In rev-vdW-DF2's tests of this slab with Cl, CO and an adatom, a finer k-mesh than the energies' moved an energy of adsorption by up to 0.01 eV (0.7%), a wider cell (where the site was the same) by 0.010 eV (0.5%), and more held layers by 0.11 eV (5.8%), where the percentages are of those energies' mean size.", "method": "Plane-wave PAW DFT in our DFT code. rev-vdW-DF2 made the structures and vibrations, from starts that learned potentials proposed, and r²SCAN+rVV10, optB88-vdW and RPBE are single points on those structures. optB88-vdW is close kin to rev-vdW-DF2, so their agreement shows little, and RPBE has no dispersion, so it binds large fragments too weakly. A star marks what is adsorbed. Each fragment is alone in its cell on a clean face, where a film that grows is crowded and rough. Energies are electronic, with no zero-point energy unless they say so. The slab is Mo30Si24, with its lowest 21 atoms held, in a cell of 1.01 nm² by 22.5 Å, with a dipole correction. Its k-mesh is 2×2 shifted for structures and 3×3 for energies, which are extrapolated from a Gaussian smearing of 0.2 eV. Each energy had a search for lower electronic states. rev-vdW-DF2's also tested for a magnet, and the other methods have spin only where it found one. Wavenumbers are with the slab held still, so by the reduced mass the stretch of a bond to one of its atoms is too low, by up to about half where that atom is much the lighter. Reactants and products are each at their lowest found, and apart, from runs that aren't among those timed here. Atoms count as bonded within 1.22 times the sum of their covalent radii plus 0.1 Å, and hollows of different stacking aren't told apart.", "search": "The learned potential PET-MAD began 18 scans and 40 guesses with the bonds half made, and refined the lowest, which it also tried at 24 other places. Another learned potential climbed from 32 copies of the lowest tops. DFT tried 2 of the lowest paths, and a lower one may exist. Moves between sites and conformers are taken to be faster than the step. One calculator jumped between all these structures, which is the likely cause of any warning on its trajectory's energy.", "known_errors": ["Against 15 barriers of small molecules on Ru, Rh, Ir and NiAl, derived from measurements (three are those of functionals that match molecular beams, one of them RPBE), the mean absolute error was 0.41 eV (46% of the mean size) in rev-vdW-DF2, 0.50 (55%) in r²SCAN+rVV10, 0.35 (39%) in optB88-vdW and 0.16 (18%) in RPBE. On average rev-vdW-DF2 put the 7 from the gas 0.56 eV (77%) too low, the 5 splittings on the surface 0.29 eV (31%) too low and the 3 recombinations 0.28 eV (22%) too high. In rev-vdW-DF2, 29 differences between them of over 0.2 eV (0.87 on average) were 58% off, and 86% had the right sign. So rev-vdW-DF2 missed our pass mark (0.2 eV and 25%, with differences under 50% off and 85% right in sign). RPBE met it. Trends between faces are barely tested. No measured case had a halogen, a precursor or a large ligand, or was on Mo or a silicide.", "A random 162 steps were searched again on PET-MAD alone, about three times as hard and from another seed. In rev-vdW-DF2 its top was over 0.1 eV lower (about 14% of a typical barrier) in 24, and that much higher in 11. Only 10 of the lower ones were converged saddles that lead to the products, and those were at most 0.5 eV lower.", "As a test of the program alone, VASP made r²SCAN+rVV10 single points on the same structures for 1099 steps of smaller fragments without spin. Its barriers differed from our DFT code's by a mean 0.004 eV (0.6% of their mean size), and by at most 0.03."], "outcome": "The top is a saddle that was converged on DFT's forces, with a negative curvature along its mode. DFT relaxations from its two sides gave the structures before and after it. Those could stop at 0.05 eV/Å, so either may be a shelf and no true minimum.", "top_above_the_reactants_eV": {"rev-vdW-DF2": 0.31, "r²SCAN+rVV10": 0.33, "optB88-vdW": 0.33, "RPBE": 0.16, "range": "0.17 eV, 60% of their mean size (0.02 eV without RPBE)"}, "reaction_energy_eV": {"rev-vdW-DF2": -0.71, "r²SCAN+rVV10": -0.74, "optB88-vdW": -0.72, "RPBE": -0.71, "range": "0.03 eV, 4% of their mean size (0.03 eV without RPBE)", "signs": "agree"}, "rates": {"about": "By transition-state theory, at kT/h over the highest in free energy of the top and the two sides, with no tunnelling, diffusion or count of equivalent paths. Where two fragments meet, a constant is per site, and is to be multiplied by both coverages. The adsorbate's atoms vibrate harmonically on a rigid slab, with imaginary modes and those under 50 cm⁻¹ raised to that, which understates the entropy of what is loosely bound.", "°C": [200, 300, 400], "forward": {"rev-vdW-DF2_zero_point_change_to_the_top_eV": -0.02, "rev-vdW-DF2_prefactor_over_the_top_at_300_°C_per_s": "6.8e+12", "log10_rate_constant_per_s": {"rev-vdW-DF2": [9.7, 10.3, 10.7], "r²SCAN+rVV10": [9.5, 10.1, 10.5], "optB88-vdW": [9.5, 10.1, 10.6], "RPBE": [11.3, 11.6, 11.8], "range": [1.8, 1.5, 1.3], "range_without_RPBE": [0.2, 0.2, 0.2]}}, "backward": {"rev-vdW-DF2_zero_point_change_to_the_top_eV": -0.01, "rev-vdW-DF2_prefactor_over_the_top_at_300_°C_per_s": "4.9e+12", "log10_rate_constant_per_s": {"rev-vdW-DF2": [1.9, 3.8, 5.1], "r²SCAN+rVV10": [1.4, 3.4, 4.8], "optB88-vdW": [1.7, 3.6, 5.0], "RPBE": [3.5, 5.1, 6.3], "range": [2.1, 1.7, 1.5], "range_without_RPBE": [0.5, 0.4, 0.3]}}}, "in_rev-vdW-DF2": {"apart": {"SiCl2F*": "Si to 1 Mo; Cl to 1 Mo", "Cl*": "Cl to 2 Mo", "SiClF*": "Si to 2 Mo"}, "along_the_path": {"before": {"eV_against_the_top_on_the_structures_mesh": -0.25, "parting_Si2–Cl4_Å": 2.09, "bonded": "F to 1 Mo; Si to 2 Mo"}, "top": {"eV_against_the_top_on_the_structures_mesh": 0.0, "parting_Si2–Cl4_Å": 2.49, "bonded": "Si to 1 Mo; Cl to 1 Si"}, "after": {"eV_against_the_top_on_the_structures_mesh": -0.42, "parting_Si2–Cl4_Å": 3.99, "bonded": "Si to 2 Mo; Cl to 1 Si"}}, "at_the_top": {"bonds_to_the_slab_Å": {"Si2–Mo(s)": [2.44], "Cl4–Si(s)": [2.29]}, "own_bonds_Å": {"F1–Si2": 1.61, "Si2–Cl3": 2.07, "Si2–Cl4": 2.49}, "bader_charge_e": -0.57, "bader_charges_e": {"F1": -0.86, "Si2": 1.7, "Cl3": -0.73, "Cl4": -0.67}, "work_function_eV": {"clean": 4.92, "with_it": 5.21}, "d_band_centre_of_the_bonded_atoms_when_clean_eV": -0.32, "largest_move_of_a_slab_atom_Å": 0.13, "wavenumbers_cm-1": "24i 33 59 65 112 148 176 204 258 303 525 821", "structure_Å": "F1 0.00 0.00 2.24; Si2 1.42 -0.19 1.50; Cl3 2.48 -1.37 2.83; Cl4 2.21 2.03 2.30; Mo(s) 1.86 -0.03 -0.89; Si(s) 2.34 2.35 0.04"}}, "run_times": ["a search for a fragment's poses with the learned potential PET-MAD (58 atoms): 323 s on 16 vCPUs (AMD EPYC).", "a search for a step's saddles with the learned potential PET-MAD (58 atoms): 334 s on 16 vCPUs (AMD EPYC).", "rev-vdW-DF2 search for a saddle and its ends in our DFT code, with the learned potential PET-MAD choosing the steps (58 atoms): 1,189 s on 16 vCPUs (Intel Xeon).", "rev-vdW-DF2 relaxation of a slab in our DFT code (54 atoms): 20 s on 16 vCPUs (AMD EPYC).", "rev-vdW-DF2 single point on a slab in our DFT code, with a search for lower electronic states, 3 runs (54 to 58 atoms): 14 to 133 s each on 16 vCPUs (AMD EPYC, Intel Xeon).", "r²SCAN+rVV10 single point on a slab in our DFT code, with a search for lower electronic states, 2 runs (54 to 58 atoms): 105 to 297 s each on 16 vCPUs (Intel Xeon).", "optB88-vdW single point on a slab in our DFT code, with a search for lower electronic states, 2 runs (54 to 58 atoms): 19 to 37 s each on 16 vCPUs (AMD EPYC, Intel Xeon).", "RPBE single point on a slab in our DFT code, with a search for lower electronic states, 2 runs (54 to 58 atoms): 16 to 27 s each on 16 vCPUs (AMD EPYC).", "searches for saddles and their ends with a learned potential, and not DFT (58 atoms): 16 s on one shared H100.", "rev-vdW-DF2 force constants of an adsorbate by finite differences in our DFT code (58 atoms): 342 s on 16 vCPUs (Intel Xeon)."]}